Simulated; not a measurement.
{"formula": "C12H14FeN2O2S2", "space_group": "P-1", "property": "refractive index and optical absorption", "method": {"name": "r²SCAN+rVV10 by independent particles, moved to HSE06's gap, without excitons, local fields, phonons or spin–orbit coupling", "program": "dft"}, "notes": ["The onsets rest on HSE06's gap, which is too narrow in such crystals, and leave out excitons, which lower a real edge and so take back much of that error, or reverse it. In our two tests, that gap lay 0.3 and 0.4 eV above the measured edge of absorption.", "Coordinates of k are in the reciprocal axes of the conventional cell.", "The remaining notes are on the crystal's structure and ground state.", "In a crystal of molecules, the gap in r²SCAN+rVV10 was typically 35 to 45% narrower than by G₀W₀ in our tests."], "caution": "Some of these results are doubtful; see the notes after them.", "structure": {"cell": {"a": 7.009, "b": 7.359, "c": 13.428, "alpha": 90.08, "beta": 95.41, "gamma": 109.66}, "sites": [["N", "2i", 0.1604, 0.0462, 0.172], ["N", "2i", 0.1783, 0.2672, 0.3351], ["H", "2i", 0.0217, 0.6925, -0.0064], ["H", "2i", -0.0054, 0.5237, 0.2258], ["H", "2i", 0.1011, 0.751, 0.7449], ["H", "2i", 0.0628, 0.467, 0.4], ["H", "2i", 0.1237, 0.9279, 0.656], ["H", "2i", 0.092, 0.1685, 0.4775], ["H", "2i", 0.1194, 0.8887, 0.3776], ["H", "2i", 0.2155, 0.7198, 0.2671], ["H", "2i", 0.2926, 0.9401, 0.4878], ["H", "2i", 0.3181, 0.3592, 0.9457], ["H", "2i", 0.3228, 0.9515, 0.0747], ["H", "2i", 0.3409, 0.1526, 0.8037], ["H", "2i", 0.3294, 0.5494, 0.3929], ["H", "2i", 0.3561, 0.2891, 0.4721], ["Fe", "2i", 0.3928, 0.2652, 0.2412], ["C", "2i", 0.0057, 0.7817, 0.0541], ["C", "2i", 0.0216, 0.9848, 0.7939], ["C", "2i", 0.028, 0.8498, 0.7126], ["C", "2i", 0.1732, 0.928, 0.0983], ["C", "2i", 0.1831, 0.2468, 0.9121], ["C", "2i", 0.155, 0.5634, 0.2544], ["C", "2i", 0.1966, 0.1304, 0.8338], ["C", "2i", 0.1824, 0.4694, 0.3522], ["C", "2i", 0.2197, 0.1848, 0.4328], ["C", "2i", 0.2555, -0.0032, 0.416], ["C", "2i", 0.4119, 0.5539, 0.6905], ["C", "2i", 0.4449, 0.7397, 0.8481], ["O", "2i", 0.2797, 0.4367, 0.6452], ["O", "2i", 0.3379, 0.7408, 0.908], ["S", "2i", 0.2934, 0.4992, 0.1589], ["S", "2i", 0.4719, 0.0418, 0.343]], "relaxed_in": "r²SCAN+rVV10", "starting_structure": "a measured one from the Crystallography Open Database"}, "values": {"refractive_index_at_long_wavelengths": 1.87, "electronic_permittivity": 3.48, "refractive_index_at_589_nm": 1.92, "refractive_index_at_589_nm_by_polarisation": {"at 43° from c": 1.86, "at 55° from b": 1.94, "at 35° from a": 1.96}, "birefringence_at_long_wavelengths": 0.114, "birefringence_at_589_nm": 0.104, "abbe_number": 21, "onset_of_direct_absorption_at_1_per_μm_eV": 3.51, "onset_above_band_gap_eV": 0.3, "onset_of_direct_absorption_at_10_per_μm_eV": 4.53, "direct_absorption_at_589_nm_per_μm": 0, "efficiency_of_an_ideal_solar_cell_0.5_μm_thick_by_direct_absorption_percent": 1.8}, "ground_state": {"method": "r²SCAN+rVV10", "program": "dft", "energy_above_hull_meV_per_atom": 211, "magnetic_order": "none"}, "notes_on_the_results": {"notes": ["The shift to HSE06's gap, of 1.11 eV, is probably set by d or f levels. It would then be false for the other transitions, and this spectrum far from the real one.", "Every transition is moved up by 1.11 eV, which makes the least direct gap 3.23 eV, as in HSE06. The band gap in HSE06 is 3.21 eV, and without phonons nothing is absorbed between the two.", "The transition across r²SCAN+rVV10's least direct gap, at the zone-boundary point k = (0.5, 0, −0.5), is forbidden or nearly so: its Kane energy 2|p|²/m is under 0.01 eV. The first transition at that point whose mean Kane energy is 1 eV or more lies 2.45 eV higher.", "Some polarisation reaches 1 per μm at 3.26 eV, and at 3.70 eV all of them do, a spread of 0.44 eV. The first polarisation lies at 50° from c and the last at 22° from c, 57° apart. In between, the strongest absorption falls back to 1.5 per μm, at 3.46 eV.", "Up to 10 eV, the mean ε₂, smoothed by 0.1 eV, has 7 peaks, of which the lowest in energy and the most prominent are 0.43 at 3.7 eV, 3.9 at 5.8 eV, 3.3 at 6.4 eV and 3.7 at 7.0 eV.", "If this gap lies between the filled and the empty d levels of Fe, HSE06 may overstate it, since in pyrite it sets such levels over 1 eV farther apart than GW does (Zhang and Jiang, 2021, Front. Chem. 9, 747972). The onsets would then be too high, and the index too low.", "The remaining notes are on the crystal's structure and ground state.", "Its volume ends 6% smaller than in the measured structure from which it began. The calculation leaves out thermal and zero-point expansion."], "on_the_method": {"known_error": "In our test on pyrite, in which so large a shift was set by d levels, this method put the edge of absorption over 1 eV too high."}}, "run_times": {"this_property": ["HSE06 single point with band energies (66 atoms, 18 k-points, bands at 7 k-points): 50 s on 32 vCPUs (Intel Xeon).", "r²SCAN+rVV10 single point with independent-particle optics (66 atoms, 32 k-points, 16-point k-mesh for the optics, 280 bands, k·p interpolation between the k-points): 1.8 min on 16 vCPUs (Intel Xeon).", "r²SCAN+rVV10 single point with independent-particle optics (66 atoms, 32 k-points, 1 k-point for the optics, 95 empty bands): 49 s on 16 vCPUs (Intel Xeon).", "Together these used 69 vCPU-minutes."]}}